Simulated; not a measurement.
{"formula": "Nb6WRh", "space_group": "Pm-3", "property": "optical response and colour of a metal", "method": {"name": "r²SCAN", "program": "dft", "known_error": "In our tests on 21 metals, its reflectance near 633 nm missed the measured one by 4 percentage points in the median, but by 19 to 28 in copper, TiN and AuAl₂, and in an earlier test by 38 in VN."}, "notes": ["The spectrum is that of independent particles, without local fields or spin–orbit coupling. The free electrons' damping isn't calculated, but taken as 0.1 eV. The transitions between bands are smeared by 0.1 eV, and their lifetimes, which would smooth peaks and dips, are left out.", "A reflectance is a flat surface's at normal incidence, and the colour is that of its mirror reflection in daylight. They and ε are means over polarisations. The film is free-standing and has that mean ε, and the sunlight is AM1.5G. The sphere is far smaller than the wavelength, and a value for a range is a mean over photon energy.", "The lowest plasmon is taken as the first energy at which ε₁ rises through zero with an ε₂ under 2, or under 5 if that zero is sharp. The strongest peak of energy loss can lie far higher. Over 8 eV ε₁ often grazes zero, so the plasmon can be many eV wide, and another zero could have counted. Its energy hasn't been tested against measurement."], "structure": {"cell": {"a": 5.182}, "sites": [["Nb", "6f", 0.2496, 0, 0.5], ["W", "1a", 0, 0, 0], ["Rh", "1b", 0.5, 0.5, 0.5]], "relaxed_in": "r²SCAN", "starting_structure": "a calculated one from the Alexandria database"}, "values": {"unscreened_plasma_energy_of_free_electrons_eV": 3.91, "lowest_plasmon_eV": 10.43, "interband_onset_eV": null, "reflectance_percent": {"450 nm": 63, "550 nm": 66, "633 nm": 67, "650 nm": 67}, "permittivity_at_633_nm": {"ε1": -8.0, "ε2": 36}, "interband_ε2": {"0.5 eV": 113, "0.75 eV": 82, "1 eV": 68, "1.25 eV": 56, "1.5 eV": 41, "2 eV": 35, "3 eV": 19, "5 eV": 15}, "plasmonic_quality_−ε1/ε2_at_633_nm": 0.22, "colour_CIELAB": {"L*": 85, "a*": 0, "b*": 3, "C*": 3}, "sunlight_absorbed_by_an_opaque_piece_percent": 32, "daylight_through_a_10_nm_film_percent": 13, "absorption_of_a_small_sphere_in_water_um2_per_um3": {"400 to 700 nm": 10, "700 to 1350 nm": 3.0}, "mean_interband_ε2_from_800_to_2500_nm": 69}, "ground_state": {"method": "r²SCAN", "program": "dft", "energy_above_hull_meV_per_atom": 42, "magnetic_order": "none"}, "notes_on_the_results": {"notes": ["With the transitions between bands, the lowest plasmon lies at 10.43 eV, where the mean ε₁ rises through zero and ε₂, with the free electrons' part, is 1.7.", "Up to 8 eV, the mean ε₂ of the transitions between bands has a local peak of 15 at 5.1 eV. It is already over 1 at 0.3 eV, the lowest energy that is looked at, so no onset is given. A clear window, in which it stays under 1 just above the plasmon, is looked for only where the plasmon lies under 5 eV.", "The absorption of a small sphere of it in water has no strong, clear peak between 0.5 and 5 eV, but rises to 36 μm² per μm³ by 5 eV. The sphere's plasmon needs ε₁ near −3.5 and a small ε₂."]}, "run_times": {"this_property": ["r²SCAN single point with independent-particle optics (8 atoms, 432 k-points, 139 bands, k·p interpolation between the k-points): 64 s on 4 vCPUs (Intel Xeon)."]}}